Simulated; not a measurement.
{"formula": "MgZn4Sn", "space_group": "F-43m", "property": "orbital make-up of the electronic states", "method": {"name": "r²SCAN, with Löwdin's projections of the states", "program": "our DFT code", "known_error": "In our tests on 61 crystals, our DFT code and VASP agreed within 0.05 eV on a centre and 1 point on a share nine times in ten, but another choice of orbitals often changes a share by 10 to 60% of itself, and typically moves a centre by 0.1 eV, or by 0.3 for an early metal's d and 0.7 for a metal's p."}, "notes": ["Our DFT code projects the states on free atoms' orbitals, made orthogonal by Löwdin's method, and our own script averages over energy, so counts and shares are approximate.", "A shell's centre is the mean energy of the middle 80% of its filled states, over all its element's atoms, and its marks are the means around their 10% and 90% points. Its count includes its share of the bonds, so a formally empty shell has one too.", "In our tests against measurement (in arXiv:1505.05245 and arXiv:2007.11150), r²SCAN put the d states of Zn and Cd 1.6 to 3.2 eV too high.", "Energies are from the Fermi level, and states are counted down to −17 eV. A shell may have gaps between its marks, so its centre is a mean and needn't be a level. Weight in a distant band can pull a mark far out, and the centre too.", "Densities of states are of both spins, and are converged to about 5%, except beside narrow peaks and in dips. Those at the Fermi level are averaged over about 0.1 eV, so beside a steep edge they take in its tail.", "These states are calculated without spin–orbit coupling, which would split Sn 5p.", "The remaining notes are on the crystal's structure and ground state.", "r²SCAN puts grey tin, the reference for Sn, about 0.1 eV per atom too far below white tin, the metal (against the real difference in Mehl et al., arXiv:2010.07168). So a metal's formation energy can be about 0.1 eV too high for each Sn atom, as our fit to measured intermetallics also finds, with a wide scatter. That changes its energy above the hull only where elemental Sn is a competing phase."], "caution": "Some of these results are doubtful; see the notes after them.", "structure": {"cell": {"a": 7.471}, "sites": [["Mg", "4a", 0, 0, 0], ["Zn", "16e", 0.6258, 0.6258, 0.6258], ["Sn", "4c", 0.25, 0.25, 0.25]], "relaxed_in": "r²SCAN", "starting_structure": "a calculated one from the Alexandria database"}, "values": {"filled_shells": {"Zn 3d": {"electrons_per_atom": 10.0, "centre_eV": -7.99, "lower_mark_eV": -8.5, "upper_mark_eV": -7.5}, "Sn 5s": {"electrons_per_atom": 1.9, "centre_eV": -7.42, "lower_mark_eV": -10.1, "upper_mark_eV": -2.1}, "Sn 5p": {"electrons_per_atom": 3.6, "centre_eV": -3.9, "lower_mark_eV": -7.7, "upper_mark_eV": -1.1}}, "states_at_the_fermi_level_per_eV_per_atom": 0.32, "mean_states_per_eV_per_atom_in_ranges_from_the_fermi_level": {"−1.5 to 0 eV": 0.3, "−0.3 to 0 eV": 0.37, "0 to 0.3 eV": 0.33, "0 to 1.5 eV": 0.35}, "shares_at_the_fermi_level_percent": {"Sn 5p": 19, "Sn 5s": 3, "Zn 3d": 2, "the rest": 76}, "states_at_the_fermi_level_per_eV_per_atom_of_its_element": {"Zn 3d": 0.009, "Sn 5s": 0.054, "Sn 5p": 0.37}}, "ground_state": {"method": "r²SCAN", "program": "our DFT code", "energy_above_hull_meV_per_atom": 126, "magnetic_order": "none"}, "notes_on_the_results": {"notes": ["Within 1.5 eV of the Fermi level the density of states, per eV and atom and averaged over about 0.1 eV, is highest (0.42) at the lower end of that range. Within 1.5 eV of the Fermi level it is lowest (0.25) at −0.80 eV.", "The rest of the states lies in shells that aren't named, such as most elements' outer s, or in no orbital, as between the atoms. At the Fermi level it is so large that the named shells are a poor description. Most metals' empty p shells aren't projected on, so their neighbours' counts and shares take in part of that weight."]}, "run_times": {"this_property": ["Our DFT code, r²SCAN single point with density of states (6 atoms, 8×8×8 k-mesh, 15×15×15 k-mesh for the density of states): 21 s on 4 vCPUs (AMD EPYC)."]}}